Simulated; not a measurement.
{"formula": "Cs2Er2PuS6", "space_group": "C2/m", "property": "band gap", "method": {"name": "HSE06, without phonons or spin–orbit coupling", "program": "Our DFT code (and our DFT code for the ground state's spin–orbit coupling)", "known_error": "We have no test on such magnets, and in our tests on four magnetic dioxides of actinides HSE06 missed the measured gap by 0.3 eV on average."}, "notes": ["Whether the gap is direct is judged in the zone of the magnetic cell, which is twice as large as the crystal's primitive cell and folds its bands.", "Real 4f levels can lie within the gap, and absorb light below it.", "Spin–orbit coupling, which is left out, splits a partly filled f shell, and may change this gap markedly.", "The remaining notes are on the crystal's structure and ground state.", "Er is calculated as trivalent, with its 4f electrons held in the core, so their moment and levels are left out. Its PAW file is pslibrary's, regenerated with an added f projector that was set by agreement with VASP.", "A partly filled 5f shell has several states in r²SCAN, and a calculation can end in one that is up to 0.1 eV per atom above the lowest, with another gap and another ranking of the magnetic orders.", "r²SCAN puts the filled 5f levels of plutonium too high and the empty ones too low, so the real gap may be much wider than r²SCAN's.", "r²SCAN+rVV10 can choose the wrong magnetic order, or give one to a crystal that really has none."], "caution": "The crystal's structure or ground state is in some doubt; see the notes after the results.", "values": {"band_gap_eV": 2.15, "gap_type": "indirect", "least_direct_gap_eV": 2.2, "band_gap_with_spin_orbit_eV": null}, "structure": {"cell": {"a": 6.861, "b": 11.947, "c": 8.49, "beta": 106.09}, "sites": [["Cs", "4g", 0, 0.168, 0], ["Er", "4h", 0, 0.3334, 0.5], ["Pu", "2c", 0, 0, 0.5], ["S", "4i", 0.2702, 0, 0.3224], ["S", "8j", 0.225, 0.1662, 0.6774]], "relaxed_in": "r²SCAN+rVV10", "starting_structure": "a calculated one from the Alexandria database"}, "ground_state": {"method": "r²SCAN+rVV10", "program": "Our DFT code, and our DFT code for spin–orbit coupling", "energy_above_hull_meV_per_atom": 5, "band_gap_eV": 0.89, "band_gap_with_spin_orbit_eV": 0.83, "magnetic_order_without_4f_moments": "antiferromagnetic"}, "notes_on_the_results": {"notes": ["HSE06 with spin–orbit coupling isn't set up here for magnets. The change that the coupling makes in r²SCAN+rVV10 would leave a gap of 2.09 eV, but what it does to this partly filled shell there needn't hold in HSE06.", "The remaining notes are on the crystal's structure and ground state.", "The ground state's moments on plutonium are the spins alone, without the orbital moments that spin–orbit coupling brings. The real moments on plutonium, and their order, may be quite different, or they may vanish.", "In its magnetic order, a distortion strains the crystal by up to 0.5% and shifts atoms by up to 0.01 Å, which is averaged out in the structure that is given.", "The earlier builds can't add it with PAW files that hold 4f electrons in the core. The runs started from the ground state's moments, but not from its filling of the f orbitals, and may have ended in another. The two runs' gaps are 0.90 eV with the coupling and 0.97 eV without it, and the gap that is given adds that change to the ground state's own. The run with the coupling was started afresh, and also from the state without it. The starts ended within 0.1 meV per atom of each other, and the first is given. The spins' common axis was held where it started, and another may be lower in energy."]}, "run_times": {"this_property": ["Our DFT code, HSE06 single point with band energies, 2 runs (22 atoms, 12 k-points, bands at 6 k-points, spin-polarised): 13 to 15 min each on 32 vCPUs (AMD EPYC).", "Our DFT code, PBEsol+U single point, 2 runs (22 atoms, 6 k-points, spin-polarised): 11 to 35 s each on 4 vCPUs (AMD EPYC).", "Our DFT code, PBEsol+U search for the lowest filling of the orbitals (22 atoms, 6 k-points, spin-polarised, light settings): 64 s on 4 vCPUs (AMD EPYC).", "Together these used 15 vCPU-hours."]}}